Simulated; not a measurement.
{"formula": "Y2MgN", "space_group": "P6_3/mmc", "property": "plasma frequency and Fermi velocity", "method": {"name": "r²SCAN", "program": "The DFT code and BoltzTraP2 26.3.1", "known_error": "In our tests on 28 metals, its plasma frequencies missed the measured ones by 13% in the median and were mostly too high, most of all in the magnets Fe and FeSn, at 1.7 and 2.6 times the measured."}, "notes": ["BoltzTraP2 interpolated the bands from 392 irreducible k-points. The sums over the Fermi surface are at 300 K, without spin–orbit coupling. The plasma frequency is Drude's, unscreened. All electrons are taken to have one mean free path λ, which isn't calculated. Correlations that make electrons heavier are left out.", "These are the figures of the magnetic order that is given, and can change much with that order."], "caution": "The crystal's structure or ground state is in some doubt; see the notes after the results.", "structure": {"cell": {"a": 3.478, "c": 16.866}, "sites": [["Y", "4f", "1/3", "2/3", 0.5788], ["Mg", "2c", "1/3", "2/3", 0.25], ["N", "2a", 0, 0, 0]], "relaxed_in": "r²SCAN", "starting_structure": "a calculated one from the Alexandria database"}, "values": {"plasma_frequency_eV": 2.65, "rms_fermi_velocity_1e5_m_per_s": 3.95, "resistivity_times_mean_free_path_1e-16_ohm_m2": 28.5, "lowest_plasma_frequency_eV": 0.62, "highest_plasma_frequency_eV": 3.21, "resistivity_times_mean_free_path_along_best_axis_1e-16_ohm_m2": 19.4, "resistivity_times_mean_free_path_along_worst_axis_1e-16_ohm_m2": 520}, "ground_state": {"method": "r²SCAN", "program": "dft", "energy_above_hull_meV_per_atom": 112, "magnetic_order": "antiferromagnetic"}, "notes_on_the_results": {"notes": ["The plasma frequency is 3.21 eV in the ab plane and 0.62 along c, with a root mean square of 2.65. On their own k-mesh, these sums have 0.38 states per eV and atom at the Fermi level.", "The resistivity times λ is 19.4 × 10⁻¹⁶ Ω m² in the ab plane and 520 along c, with a harmonic mean of 28.5.", "The remaining notes are on the crystal's structure and ground state.", "Only some starts reach its moments, and DFT often gives such a metal moments that the real one lacks, so this one's may not be real."]}, "run_times": {"this_property": ["r²SCAN single point with band energies, 5 runs (8 atoms, 588 k-points, spin-polarised): from 17 s (bands at 56 k-points) to 31 s (bands at 320 k-points) on 16 vCPUs (AMD EPYC), summing to 1.9 min.", "BoltzTraP2, band interpolation and Boltzmann transport, 3 runs (8 atoms): from 4 s (10 bands, 56 irreducible k-points) to 8 s (12 bands, 392 irreducible k-points) on 4 vCPUs (AMD EPYC), summing to 18 s.", "Together these used 32 vCPU-minutes."]}}